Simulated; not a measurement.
{"formula": "CrVO3", "space_group": "P1", "property": "magnetic ground state among collinear orders", "method": {"name": "r²SCAN+U (U = 1 eV on Cr and 1 eV on V)", "program": "dft", "known_error": "On oxides and halides with a U in our tests, it told rightly whether a magnet has a net moment or is an antiferromagnet in 158 of 184, missed measured ordered moments by 0.3 μB on average, and gave an order to 10 of 11 that really have none. Its competing phases and elements may have used any of our builds. Put on one zero, their energies agreed within 0.13 meV per atom in nine of ten, but about one magnetic run in fifty ended in another state."}, "notes": ["The moments are spins alone, and a site's is that within a sphere whose radius is about 0.4 of its atom's shortest bond.", "A label such as Cr1 counts that element's sites, in the structure's order.", "In our tests on oxides, the gap in r²SCAN with a U missed measured ones by 0.5 eV on average, and was about as often too wide as too narrow."], "caution": "Some of these results are doubtful; see the notes after them.", "structure": {"cell": {"a": 4.986, "b": 5.442, "c": 8.65, "alpha": 105.16, "beta": 90.11, "gamma": 117.6}, "sites": [["Cr", "1a", 0, 0, 0], ["Cr", "1a", 0.0406, 0.0845, 0.3441], ["Cr", "1a", 0.5403, 0.0845, 0.8477], ["Cr", "1a", 0.7475, 0.4951, 0.2466], ["V", "1a", 0.2445, 0.4906, 0.7494], ["V", "1a", 0.2978, 0.5914, 0.0976], ["V", "1a", 0.4963, 0.9924, 0.4993], ["V", "1a", 0.7939, 0.5908, 0.5982], ["O", "1a", 0.0502, 0.793, 0.4468], ["O", "1a", 0.0454, 0.7942, 0.1452], ["O", "1a", 0.0899, 0.7945, 0.7985], ["O", "1a", 0.4517, 0.287, 0.0466], ["O", "1a", 0.4885, 0.2924, 0.7045], ["O", "1a", 0.4937, 0.2909, 0.3939], ["O", "1a", 0.5525, 0.7961, 0.6454], ["O", "1a", 0.5499, 0.7959, 0.9518], ["O", "1a", 0.5915, 0.7857, 0.2958], ["O", "1a", 0.949, 0.2911, 0.5455], ["O", "1a", 0.9893, 0.2897, 0.8954], ["O", "1a", 0.9919, 0.2904, 0.2]], "relaxed_in": "r²SCAN+U (U = 1 eV on Cr and 1 eV on V)", "starting_structure": "a calculated one from the Materials Project"}, "values": {"magnetic_order": "antiferromagnetic", "kind_of_order_is_decided_in_this_method": true, "net_moment_μB_per_formula_unit": 0.0, "site_moments_μB": {"Cr1": [2.42, -2.42], "Cr2": [2.39, -2.39], "Cr3": [2.38, -2.38], "Cr4": [2.37, -2.37], "V1": [1.49, -1.49], "V2": [1.5, -1.5], "V3": [1.48, -1.48], "V4": [1.51, -1.51]}, "list_of_orders": [{"order": "the ground state's order (spins opposed in none of the Cr2–Cr4 pairs at 2.71 Å, all of the Cr1–V2 pairs at 2.73 Å, all of the Cr3–V1 pairs at 2.74 Å, all of the Cr3–V2 pairs at 3.64 Å, all of the Cr2–V2 pairs at 3.66 Å, all of the Cr3–V4 pairs at 3.66 Å and none at 3.70 Å)", "energy_meV_per_magnetic_atom": -18.2}, {"order": "spins opposed in all of the Cr2–Cr4 pairs at 2.71 Å, all of the Cr1–V2 pairs at 2.73 Å, none of the Cr3–V1 pairs at 2.74 Å, none of the Cr3–V2 pairs at 3.64 Å, none of the Cr2–V2 pairs at 3.66 Å, all of the Cr3–V4 pairs at 3.66 Å and all at 3.70 Å", "energy_meV_per_magnetic_atom": -16.2}, {"order": "spins opposed in all of the Cr2–Cr4 pairs at 2.71 Å, all of the Cr1–V2 pairs at 2.73 Å, none of the Cr3–V1 pairs at 2.74 Å, none of the Cr3–V2 pairs at 3.64 Å, none of the Cr2–V2 pairs at 3.66 Å, none of the Cr3–V4 pairs at 3.66 Å and none at 3.70 Å", "energy_meV_per_magnetic_atom": -15.5}, {"order": "parallel spins", "energy_meV_per_magnetic_atom": 0}, {"order": "Cr opposed to V (spins opposed in none of the Cr2–Cr4 pairs at 2.71 Å, all of the Cr1–V2 pairs at 2.73 Å, all of the Cr3–V1 pairs at 2.74 Å, all of the Cr3–V2 pairs at 3.64 Å, all of the Cr2–V2 pairs at 3.66 Å, all of the Cr3–V4 pairs at 3.66 Å and all at 3.70 Å)", "energy_meV_per_magnetic_atom": 1.8}]}, "ground_state": {"method": "r²SCAN+U", "program": "dft", "energy_above_hull_meV_per_atom": 7}, "notes_on_the_results": {"notes": ["By their coarse meshes of k-points, the list's energies can be several meV off.", "Spins are opposed in all of the Cr1–V2 pairs at 2.72 Å and in all of the Cr3–V1 pairs at 2.74 Å.", "This is the lowest state found from 51 collinear starts. The list's distances and energies, per Cr or V atom, are from rougher runs with fewer k-points, on the structure relaxed from parallel spins. With the two compared states relaxed and with the full k-points, this state lies 25 meV per Cr or V atom below parallel spins. The list leaves out further states, from −13.6 up.", "The electrons with a U may settle in several states, and this is the lowest that a search found in this cell."]}}